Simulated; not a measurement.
{"subject": "Segregation of Mg in place of Al to the (211) twin boundary of CuAl2 (θ phase)", "series": ["Guests in place of Al at the (211) twin boundary of CuAl2 (θ phase), in which the guest changes", "Mg in place of Al at the grain boundaries of CuAl2 (θ phase), in which the boundary changes"], "method": "Plane-wave PAW r²SCAN, at a cutoff of 450 eV, with no spin–orbit coupling, zero-point energy or entropy. The periodic cell has 144 sites and one guest for every 0.74 nm² of the boundary, 8.4 Å from its images. Its size is fixed, and its second boundary, whose atoms are held, is 14.1 Å away. The learned potential PET-MAD proposed forms at the boundary from 71 starts. r²SCAN relaxed 8 of those forms, mostly the likeliest to be lowest. The perfect crystal, in a cell of 96 sites, was searched likewise. Throughout, the perfect crystal included, the guest replaces one Al atom. It may prefer another sort of site, which isn't compared here. A guest beside a vacancy wasn't tried, and a large one may lie lower there. Relaxations ran to 0.015 eV/Å, looser than the program's default, on 5 k-points with a Gaussian smearing of 0.25 eV. Each energy is a single point on 27 k-points, at a smearing of 0.15 eV, with a search for lower electronic states, extrapolated to no smearing. In those the program solves a few k-points and interpolates to the rest, which isn't its default, and the search's trials take a coarser mesh. The other cells' meshes are about as dense. The other methods are such single points on r²SCAN's lowest structures, scaled to their own volume of CuAl2: PBEsol (360 eV, lengths × 1.0011) and RPBE (360 eV, lengths × 1.0199). Neighbours are an element's atoms up to 1.25 times as far as its nearest. A Bader charge is left out where the program warned that the basins are ill-defined. A segregation energy is a form's energy less that of the guest's lowest form in the perfect crystal, so a negative one means that the boundary binds it. Whether the guest would dissolve or precipitate isn't tested.", "known_errors": "In our tests on 6 cases in conducting compounds, twice the area moved the lowest segregation energy by 0.03 eV on average (3% of the mean size, and at most 0.05 eV), and the change in the work of separation by 0.02 eV on average (2% of the mean size, and at most 0.03 eV). Harder searches on other potentials found a form over 0.05 eV lower, in the bulk or at the boundary, in 1 of 20 random cases, and on the faces in 1 of 20. The wider cells were of NiAl, RuAl and TiN, the searches were in those, ZrN and TaN, and neither had a silicide or an antisite.", "lab_check": "Too few measurements could be compared to pass or fail our segregation energies in conducting compounds. Against the only one, a loosely measured free energy in NiAl, r²SCAN bound the guest too strongly, by 438% of the measured size.", "clean_boundary": {"method": "r²SCAN", "crystal": "θ phase", "disorientation_deg": 68.16, "energy_J_m2": 0.283, "excess_volume_A": -0.0, "work_of_separation_J_m2": 2.2, "roomiest_hole_radius_A": 2.11, "roomiest_hole_radius_in_the_bulk_A": 1.85, "repeat_in_coincidence_cells": 1, "found_by": "A search of 873 trials on interatomic potentials, ranked by the learned PET-MAD, varied the grains' slide, the boundary's number of atoms and its repeat, at the crystal's composition. r²SCAN relaxed the lowest candidates, and this is the lowest of those that ended soundly, or the simplest that ties with it."}, "in_the_perfect_crystal": [{"form": "in place of Al", "r²SCAN": {"site_without_the_guest": {"neighbours": "4 Cu at a mean 2.56 Å and 11 Al at a mean 3.04 Å", "Voronoi_volume_A3": 15.6}, "guest_to_neighbours_A": {"Cu": [2.63, 2.63, 2.63, 2.63], "Al": [2.85, 2.92, 2.92, 3.04, 3.04, 3.04, 3.04, 3.17, 3.17, 3.24, 3.24]}, "guest_Voronoi_volume_A3": 16.4, "largest_move_of_the_host_A": 0.22, "guest_Bader_charge_e": 1.58}}], "at_the_boundary": [{"form": "in place of Al, 1.1 Å from the plane", "such_places_per_nm2": 2.71, "r²SCAN": {"site_without_the_guest": {"neighbours": "5 Cu at a mean 2.59 Å and 9 Al at a mean 3.00 Å", "Voronoi_volume_A3": 15.3}, "guest_to_neighbours_A": {"Cu": [2.58, 2.65, 2.68, 2.7, 2.87, 3.09], "Al": [2.74, 2.95, 2.95, 2.96, 2.98, 3.0, 3.03, 3.3, 3.33]}, "guest_Voronoi_volume_A3": 16.0, "largest_move_of_the_host_A": 0.18, "guest_Bader_charge_e": 1.6, "segregation_energy_eV": -0.3}}, {"form": "in place of Al, 3.3 Å from the plane", "such_places_per_nm2": 2.71, "r²SCAN": {"site_without_the_guest": {"neighbours": "4 Cu at a mean 2.58 Å and 11 Al at a mean 3.05 Å", "Voronoi_volume_A3": 15.7}, "guest_to_neighbours_A": {"Cu": [2.64, 2.64, 2.66, 2.66], "Al": [2.92, 2.94, 2.97, 2.97, 3.02, 3.02, 3.04, 3.15, 3.19, 3.33, 3.33]}, "guest_Voronoi_volume_A3": 16.8, "largest_move_of_the_host_A": 0.29, "guest_Bader_charge_e": 1.58, "segregation_energy_eV": -0.13}}, {"form": "in place of Al, 1.4 Å from the plane (the roomiest site)", "such_places_per_nm2": 2.71, "r²SCAN": {"site_without_the_guest": {"neighbours": "3 Cu at a mean 2.57 Å and 10 Al at a mean 3.00 Å", "Voronoi_volume_A3": 16.5}, "guest_to_neighbours_A": {"Cu": [2.59, 2.67, 2.68], "Al": [2.85, 2.87, 2.92, 2.94, 2.97, 3.01, 3.05, 3.09, 3.24, 3.3, 3.43]}, "guest_Voronoi_volume_A3": 17.3, "largest_move_of_the_host_A": 0.12, "segregation_energy_eV": -0.12}}, {"form": "in place of Al, 1.5 Å from the plane", "such_places_per_nm2": 2.71, "r²SCAN": {"site_without_the_guest": {"neighbours": "4 Cu at a mean 2.63 Å and 10 Al at a mean 2.96 Å", "Voronoi_volume_A3": 15.4}, "guest_to_neighbours_A": {"Cu": [2.65, 2.68, 2.71, 2.78], "Al": [2.8, 2.8, 2.88, 2.95, 2.95, 3.04, 3.06, 3.1, 3.2, 3.22]}, "guest_Voronoi_volume_A3": 16.4, "largest_move_of_the_host_A": 0.18, "guest_Bader_charge_e": 1.57, "segregation_energy_eV": -0.11}}, {"form": "in place of Al, 1.3 Å from the plane", "such_places_per_nm2": 2.71, "r²SCAN": {"site_without_the_guest": {"neighbours": "4 Cu at a mean 2.52 Å and 10 Al at a mean 3.02 Å", "Voronoi_volume_A3": 15.5}, "guest_to_neighbours_A": {"Cu": [2.54, 2.56, 2.65, 2.67], "Al": [2.67, 2.93, 2.95, 2.98, 3.0, 3.07, 3.09, 3.16, 3.21, 3.25]}, "guest_Voronoi_volume_A3": 16.3, "largest_move_of_the_host_A": 0.11, "guest_Bader_charge_e": 1.58, "segregation_energy_eV": -0.11}}, {"form": "in place of Al, 1.0 Å from the plane", "such_places_per_nm2": 2.71, "r²SCAN": {"site_without_the_guest": {"neighbours": "3 Cu at a mean 2.50 Å and 10 Al at a mean 3.01 Å", "Voronoi_volume_A3": 16.0}, "guest_to_neighbours_A": {"Cu": [2.56, 2.57, 2.63, 3.15], "Al": [2.75, 2.87, 2.93, 3.0, 3.03, 3.11, 3.12, 3.13, 3.18, 3.24, 3.34]}, "guest_Voronoi_volume_A3": 16.8, "largest_move_of_the_host_A": 0.19, "guest_Bader_charge_e": 1.57, "segregation_energy_eV": -0.09}}, {"form": "in place of Al, 1.0 Å from the plane (the tightest site)", "such_places_per_nm2": 2.71, "r²SCAN": {"site_without_the_guest": {"neighbours": "3 Cu at a mean 2.49 Å and 10 Al at a mean 2.94 Å", "Voronoi_volume_A3": 15.2}, "guest_to_neighbours_A": {"Cu": [2.52, 2.57, 2.59], "Al": [2.79, 2.8, 2.81, 2.87, 2.96, 3.0, 3.01, 3.1, 3.11, 3.17]}, "guest_Voronoi_volume_A3": 16.0, "largest_move_of_the_host_A": 0.18, "guest_Bader_charge_e": 1.55, "segregation_energy_eV": 0.18}}], "lowest_form": {"segregation_energy_eV": {"r²SCAN": -0.3, "PBEsol": -0.28, "RPBE": -0.29}, "agreement": "The methods agree on the sign. In r²SCAN, PBEsol and RPBE the boundary binds the guest. They span 0.02 eV, or 7% of the largest."}, "cohesion": {"method": "The cell is parted at the weakest cut that was found for the clean boundary (others may be as weak) by 13 Å of vacuum, with a dipole correction, and relaxed. The change in the work of separation is the guest's energy on the faces less that in its lowest form at the boundary (Rice and Wang's measure), so a positive one strengthens it and a negative one embrittles it. This is ideal brittle parting, with no plasticity, and it matters only as far as the guest gathers there. r²SCAN relaxed 6 of the potential's forms on the faces.", "lab_check": "Too few measurements could be compared to pass or fail our changes to cohesion in conducting compounds. r²SCAN had the right sign for 0 of 2 guests that mechanical tests find to strengthen NiAl's boundaries, or for 2 of 2 with the guest left where the cut finds it. No other compound was checked.", "with_the_guest_in_its_lowest_form_on_or_just_under_either_face": {"form": "in place of Al, in the outermost plane of a face that ends in Al and Cu", "r²SCAN": {"site_without_the_guest": {"neighbours": "2 Cu at a mean 2.51 Å and 6 Al at a mean 2.84 Å"}, "guest_off_that_site_A": 0.36, "guest_to_neighbours_A": {"Cu": [2.62, 2.68], "Al": [2.84, 2.9, 3.01, 3.03, 3.13, 3.2, 3.38]}, "largest_move_of_the_host_A": 0.14, "guest_Bader_charge_e": 1.4, "change_in_work_function_eV": -0.18, "segregation_energy_eV": -0.41}, "change_in_work_of_separation_eV_per_guest": {"r²SCAN": -0.11, "PBEsol": -0.18, "RPBE": -0.07}, "at_this_coverage": {"r²SCAN": {"J_m2": -0.02, "percent_of_the_clean_work": -1.1}}, "agreement": "The methods agree on the sign. In r²SCAN, PBEsol and RPBE it lowers the work of separation of the boundary. They span 0.11 eV, or 61% of the largest."}, "with_the_guest_left_where_that_cut_finds_it": {"form": "in place of Al, in the outermost plane of a face that ends in Al and Cu", "r²SCAN": {"site_without_the_guest": {"neighbours": "4 Cu at a mean 2.49 Å and 7 Al at a mean 3.07 Å"}, "guest_off_that_site_A": 0.47, "guest_to_neighbours_A": {"Cu": [2.63, 2.64, 2.67, 2.68], "Al": [2.94, 3.05, 3.09, 3.09, 3.23, 3.42, 3.51]}, "largest_move_of_the_host_A": 0.1, "guest_Bader_charge_e": 1.51, "change_in_work_function_eV": -0.13, "segregation_energy_eV": -0.37}, "change_in_work_of_separation_eV_per_guest": {"r²SCAN": -0.07, "PBEsol": -0.13, "RPBE": -0.05}, "at_this_coverage": {"r²SCAN": {"J_m2": -0.02, "percent_of_the_clean_work": -0.7}}, "agreement": "In r²SCAN and PBEsol it lowers the work of this parting, which isn't the easiest. In RPBE the value is within 0.05 eV of zero. They span 0.08 eV, or 62% of the largest."}}, "structure": {"about": "The lowest form at the boundary, relaxed in r²SCAN, in Å, from the guest outwards. The boundary is normal to z.", "cell": [[6.84, -4.802, 0.0], [1.689, 9.603, 0.0], [0.0, 0.0, 28.107]], "atoms": "Mg 0.00 0.00 0.00; Cu 1.38 1.01 -1.93; Cu -1.03 -2.31 -0.81; Cu -2.55 -0.69 0.50; Cu -0.16 2.56 -0.85; Al -1.09 0.31 2.49; Cu -0.98 -2.15 1.64; Al 2.10 2.06 0.16; Al 0.53 -1.35 -2.57; Al 2.86 -0.62 -0.48; Al -2.40 1.76 -0.06; Al 1.31 -1.27 2.38; Al 1.24 -2.75 0.20; Cu -0.14 2.63 1.60; Cu 1.37 1.18 2.71; Al -0.98 1.34 -2.85; Al -2.50 -0.76 -2.07; Cu 2.87 -0.49 -3.04; Al 3.74 0.75 1.96; Cu 0.51 -3.83 -1.87; Al -3.27 -3.04 -0.06; Cu -1.69 4.13 0.48; Al 1.38 3.47 -2.59; Cu 0.53 -3.62 2.76; Al -3.30 -1.89 2.65; Al -2.45 2.93 2.64; Al 2.17 3.56 2.30; Al 2.91 -2.96 -2.38; Al 1.38 1.05 -4.46; Al -0.96 -2.10 4.20; Al 3.75 1.85 -2.38; Al -1.84 -3.45 -2.86; Al 0.72 4.79 -0.11; Al -1.65 4.05 -2.12; Cu 2.87 -0.32 4.00; Al -0.12 2.70 4.18; Al 0.55 0.05 4.96; Al -1.00 -1.08 -4.77; Al -2.52 0.56 4.65; Al 2.89 -4.04 1.96; Cu -0.98 1.39 -5.39; Al -0.21 5.12 2.44; Cu -2.49 2.87 -4.23; Cu -3.34 -1.93 -4.23; Al 2.03 -2.65 4.67; Al 1.98 -5.39 -0.43; Al 2.00 -1.63 -5.17; Al 0.52 -3.76 -4.43; Al 2.87 2.15 4.64; Al -3.33 0.54 -4.83; Al -0.16 3.72 -4.78; Cu 2.02 -5.28 -3.01; Cu -3.30 -1.78 5.19; Cu -2.45 3.03 5.19; Cu 0.51 -0.08 -6.57; Cu -0.93 1.57 6.35; Cu -1.83 -3.40 -5.40; Al 2.85 3.19 -5.17; Cu 2.01 -5.13 4.00; Al -0.30 -4.77 4.96; Al 2.90 -0.23 6.56; Al -1.66 5.35 4.62; Al -1.79 -0.76 7.00; Al 0.56 -2.38 6.88; Cu -1.78 -3.23 6.34; Al 1.41 2.42 6.88; Cu 0.56 0.10 7.51; Al -0.34 -2.41 -7.20; Al 0.50 2.39 -7.20; Al -2.48 5.34 -4.84; Al 2.86 0.77 -7.06; Al -1.84 0.25 -7.51; Al -3.33 -1.87 -6.78; Al -2.48 2.92 -6.78; Cu 1.99 -1.57 -7.72; Al -0.95 4.04 7.00; Cu -0.34 -4.88 -6.57; Al -3.29 1.88 7.30; Al 2.02 -4.03 -7.06; Al 2.05 -5.04 6.56; Cu 2.84 3.24 -7.72; Cu -0.29 -4.71 7.51; Cu 2.07 -1.37 8.68; Al -0.92 1.66 8.90; Al -1.00 5.05 -7.51; Al 0.49 -0.08 -9.12; Al 2.08 1.11 9.29; Al -1.77 -3.15 8.90; Cu -3.34 1.77 -8.88; Al -0.28 -1.01 9.64; Al -3.27 -0.50 9.24; Al -0.99 2.62 -9.41; Al -1.84 -2.18 -9.41; Al 1.24 -3.70 9.29; Al 3.54 -0.56 -9.45; Al -2.44 6.68 7.30; Cu -1.83 0.31 -10.07; Al 1.99 2.07 -9.86; Al 1.15 -2.73 -9.86; Al -0.36 -4.88 -9.12; Al 0.57 3.79 9.64; Al -2.42 4.30 9.24; Cu -3.26 1.97 9.85; Cu 1.22 -6.17 8.67; Al 2.70 -5.36 -9.45; Cu -1.76 0.53 11.05; Cu -0.98 5.11 -10.06; Cu -2.50 6.58 -8.88; Cu -0.37 -1.25 -11.30; Al 2.09 -1.30 11.20; Al 0.58 1.41 11.49; Al 2.07 -0.36 -11.63; Cu 0.48 3.56 -11.30; Al -0.33 1.19 -11.80; Al -0.27 -3.39 11.49; Al -3.36 1.89 -11.42; Al -2.64 -1.79 11.69; Cu -2.42 6.77 9.85; Al -1.79 3.01 11.69; Cu -0.25 -0.91 12.19; Cu -0.92 5.34 11.05; Al -1.17 -3.61 -11.80; Al -2.70 -0.74 -12.10; Al 3.59 0.80 11.97; Cu 1.99 2.09 -12.41; Cu 1.15 -2.71 -12.41; Al 1.22 -5.16 -11.63; Cu 0.59 3.90 12.19; Al 1.25 -6.10 11.20; Al -1.85 4.06 -12.10; Al 2.75 -4.00 11.97; Al -2.51 6.69 -11.42; Cu 1.27 -2.45 13.25; Cu 2.12 2.35 13.25; Al -1.73 0.68 13.63; Al 1.24 0.09 13.91; Al -0.98 -1.97 -13.84; Cu 3.62 0.72 -13.58; Al -0.13 2.83 -13.84; Cu 2.77 -4.08 -13.58; Al 3.51 -1.71 13.97; Al 0.39 -4.71 13.91; Al -0.88 5.48 13.63; Al 2.66 -6.51 13.97"}, "run_times": ["relaxations with the learned potential PET-MAD, which propose the guest's sites, 3 runs (96 to 144 atoms): 53 to 146 s each on 16 vCPUs (AMD EPYC, Intel Xeon).", "r²SCAN relaxation, 20 runs (96 to 144 atoms): 84 to 830 s each on 8 vCPUs (AMD EPYC, Intel Xeon).", "r²SCAN single point, with a search for lower electronic states, in the DFT code, 2 runs (96 atoms): 288 to 375 s each on 8 vCPUs (AMD EPYC).", "PBEsol stresses of the perfect crystal, for its lattice, in the DFT code (6 atoms): 51 s on 16 vCPUs (AMD EPYC).", "PBEsol single point, with a search for lower electronic states, in the DFT code, 2 runs (96 atoms): 158 to 177 s each on 8 vCPUs (AMD EPYC).", "RPBE stresses of the perfect crystal, for its lattice, in the DFT code (6 atoms): 49 s on 16 vCPUs (AMD EPYC).", "RPBE single point, with a search for lower electronic states, in the DFT code, 2 runs (96 atoms): 138 to 222 s each on 8 vCPUs (AMD EPYC).", "r²SCAN single point, with a search for lower electronic states, in the DFT code (144 atoms): 36 s on one H100.", "r²SCAN single point, with a search for lower electronic states, in the DFT code, 9 runs (144 atoms): 612 to 2,133 s each on 16 vCPUs (AMD EPYC, AMD EPYC 9755, Intel Xeon).", "PBEsol single point, with a search for lower electronic states, in the DFT code (144 atoms): 284 s on 16 vCPUs (AMD EPYC).", "PBEsol single point, with a search for lower electronic states, in the DFT code (144 atoms): 15 s on one H200.", "RPBE single point, with a search for lower electronic states, in the DFT code (144 atoms): 196 s on 16 vCPUs (AMD EPYC).", "RPBE single point, with a search for lower electronic states, in the DFT code (144 atoms): 18 s on one H200.", "r²SCAN single point, with a search for lower electronic states, in the DFT code (144 atoms): 44 s on one H200.", "PBEsol single point, with a search for lower electronic states, in the DFT code, 3 runs (144 atoms): 22 to 24 s each on one H100.", "RPBE single point, with a search for lower electronic states, in the DFT code, 3 runs (144 atoms): 23 to 29 s each on one H100."]}